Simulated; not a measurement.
{"formula": "Ag4GaAl2", "space_group": "P3m1", "property": "electric field gradients and quadrupole couplings", "method": {"name": "r²SCAN", "program": "dft", "known_error": "In our tests on 74 crystals, 83 quadrupole couplings of various elements lay typically 10% from the measured ones, and within 25% four times in five, though small ones can be far off."}, "notes": ["The gradients are for atoms at rest. Vzz is the tensor's principal value of largest size. A coupling is the size of eQVzz/h, for the isotope's tabulated quadrupole moment Q (Stone, IAEA, INDC(NDS)-0833, 2021). A site's number counts its element's sites in the structure's order."], "caution": "Some of these results are doubtful; see the notes after them.", "values": {"sites": {"Ag1": {"Vzz_1e21_V_per_m2": -1.45, "asymmetry": 0.02}, "Ag2": {"Vzz_1e21_V_per_m2": 0.42, "asymmetry": 0.06}, "Ag3": {"Vzz_1e21_V_per_m2": null}, "Ag4": {"Vzz_1e21_V_per_m2": -0.59, "asymmetry": 0.01}, "Ga": {"Vzz_1e21_V_per_m2": -4.18, "asymmetry": 0.01, "isotope": "69Ga", "quadrupole_coupling_size_MHz": 17.3, "highest_NQR_line_MHz": 8.65}, "Al1": {"Vzz_1e21_V_per_m2": -1.07, "asymmetry": 0.01, "Vzz_axis": "along c", "isotope": "27Al", "quadrupole_coupling_size_MHz": 3.79, "highest_NQR_line_MHz": 1.14}, "Al2": {"Vzz_1e21_V_per_m2": -1.03, "asymmetry": 0.03, "Vzz_axis": "along c", "isotope": "27Al", "quadrupole_coupling_size_MHz": 3.66, "highest_NQR_line_MHz": 1.1}}}, "structure": {"cell": {"a": 2.937, "c": 15.624}, "sites": [["Ag", "1a", 0, 0, 0], ["Ag", "1a", 0, 0, 0.279], ["Ag", "1b", "1/3", "2/3", 0.4313], ["Ag", "1b", "1/3", "2/3", 0.7183], ["Ga", "1c", "2/3", "1/3", 0.5734], ["Al", "1c", "2/3", "1/3", 0.1412], ["Al", "1c", "2/3", "1/3", 0.8583]], "relaxed_in": "r²SCAN", "starting_structure": "a calculated one from the Alexandria database"}, "ground_state": {"method": "r²SCAN", "program": "dft", "energy_above_hull_meV_per_atom": 41, "magnetic_order": "none"}, "notes_on_the_results": {"notes": ["In 10²¹ V/m², Vzz comes out as −0.17 (asymmetry 0.22) at Ag3. That isn't given as a value, since it changes much with the k-points.", "By Löwdin's projections, Al1's p orbital along the axis of Vzz holds 0.99 electrons, and the two across it 0.74 each on average; Al2's p orbital along the axis of Vzz holds 0.98 electrons, and the two across it 0.74 each on average. These counts move charge from anions to cations, so they compare only between sites with like neighbours, and to about 0.03 electron. In our tests such counts followed large changes of a gradient, but not always those of about 10%.", "At Ag1, Ag2, Ag4 and Ga, a coarser mesh of k-points may change the gradient by up to a quarter, or by 0.04 × 10²¹ V/m² where it is small.", "The remaining notes are on the crystal's structure and ground state.", "The crystal's relaxation began in space group Cm with 7 atoms in the primitive cell, and ended within 0.03 Å of the higher symmetry of space group P3m1."]}, "run_times": {"this_property": ["r²SCAN single point with electric field gradients, 2 runs (7 atoms): 18 s (1,568 k-points) and 39 s (3,456 k-points) on 16 vCPUs (AMD EPYC).", "r²SCAN single point (7 atoms, 867 k-points): 15 s on 16 vCPUs (AMD EPYC).", "Together these used 19 vCPU-minutes."]}}